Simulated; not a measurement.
{"formula": "Sr2CaSn5", "space_group": "Cmcm", "property": "electric field gradients and quadrupole couplings", "method": {"name": "r²SCAN", "program": "dft", "known_error": "In our tests on 74 crystals, 83 quadrupole couplings of various elements lay typically 10% from the measured ones, and within 25% four times in five, though small ones can be far off."}, "notes": ["The gradients are for atoms at rest. Vzz is the tensor's principal value of largest size. A coupling is the size of eQVzz/h, for the isotope's tabulated quadrupole moment Q (Stone, IAEA, INDC(NDS)-0833, 2021). A site's number counts its element's sites in the structure's order.", "Spin–orbit coupling is left out, which can move the gradients at and beside Sn. In our tests it moved some heavy elements' by next to nothing, and Bi's in Bi₂Se₃ by over half."], "caution": "Some of these results are doubtful; see the notes after them.", "values": {"sites": {"Sr": {"Vzz_1e21_V_per_m2": 1.48, "asymmetry": 0.42, "isotope": "87Sr", "quadrupole_coupling_size_MHz": 10.9, "highest_NQR_line_MHz": 1.8}, "Ca": {"Vzz_1e21_V_per_m2": -0.73, "asymmetry": 0.44, "Vzz_axis": "along c (towards a neighbouring Sn)", "isotope": "43Ca", "quadrupole_coupling_size_MHz": 0.723, "highest_NQR_line_MHz": 0.152}, "Sn1": {"Vzz_1e21_V_per_m2": -9.3, "asymmetry": 0.02}, "Sn2": {"Vzz_1e21_V_per_m2": 11.2, "asymmetry": 0.98}, "Sn3": {"Vzz_1e21_V_per_m2": -2.12, "asymmetry": 0.85}}}, "structure": {"cell": {"a": 10.621, "b": 8.553, "c": 10.745}, "sites": [["Sr", "8e", 0.2018, 0, 0], ["Ca", "4c", 0, 0.3486, 0.25], ["Sn", "4c", 0, 0.959, 0.25], ["Sn", "8f", 0, 0.3174, 0.5499], ["Sn", "8g", 0.1988, 0.7107, 0.25]], "relaxed_in": "r²SCAN", "starting_structure": "a calculated one from the Materials Project"}, "ground_state": {"method": "r²SCAN", "program": "dft", "energy_above_hull_meV_per_atom": 36, "magnetic_order": "none"}, "notes_on_the_results": {"notes": ["At Sr, Sn1, Sn2 and Sn3, a coarser mesh of k-points may change the gradient by up to a quarter, or by 0.04 × 10²¹ V/m² where it is small.", "Where the asymmetry is near 1, Vzz's sign and axis say little."]}, "run_times": {"this_property": ["r²SCAN single point with electric field gradients, 2 runs (16 atoms): 12 s (192 k-points) and 19 s (360 k-points) on 16 vCPUs (AMD EPYC)."]}}